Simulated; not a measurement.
{"formula": "Hf3MnPt12", "space_group": "P4/mmm", "property": "magnetocrystalline anisotropy and orbital moments", "method": {"name": "r²SCAN with spin–orbit coupling, in the projected form, by second variation, summed by tetrahedra", "program": "dft", "known_error": "On 20 ferromagnetic metals in our tests, given their measured structures and orders, it had the measured easy direction for 16 and the anisotropy constant within a factor of two for 10, but another order can reverse its sign. r²SCAN has no unique form for spins that can tilt. On 60 random magnets with small cells, in the DFT code but with smearing, older PAW data and coarser k-meshes, the spin–orbit part in its multicollinear form, which we trust less, differed from the projected form's by a median of 21%, and had the other sign for 6. In the projected form, second variation came within 10% of self-consistent runs for 56 of the 58 of those that had both."}, "notes": ["These values belong to the calculated collinear order, which may well not be the real one, and another order would have others.", "With so heavy an element, second variation can be a third off a self-consistent result.", "The anisotropy is for 0 K, and includes the dipolar energy. We haven't tested the orbital moments against measurements.", "An element's sites are numbered as they come in the structure.", "The remaining notes are on the crystal's structure and ground state.", "r²SCAN can give a metal moments that are too large, or that the real one lacks, and can choose the wrong order."], "caution": "The crystal's structure or ground state is in some doubt; see the notes after the results.", "structure": {"cell": {"a": 3.99, "c": 15.904}, "sites": [["Hf", "1a", 0, 0, 0], ["Hf", "2g", 0, 0, 0.2558], ["Mn", "1b", 0, 0, 0.5], ["Pt", "1c", 0.5, 0.5, 0], ["Pt", "1d", 0.5, 0.5, 0.5], ["Pt", "2h", 0.5, 0.5, 0.2511], ["Pt", "4i", 0, 0.5, 0.1259], ["Pt", "4i", 0, 0.5, 0.3772]], "relaxed_in": "r²SCAN", "starting_structure": "a calculated one from the Alexandria database"}, "values": {"anisotropy_constant_MJ_per_m3": -0.24, "anisotropy_energy_meV_per_magnetic_atom": -0.38, "easy_plane_at_right_angles_to": "c", "direction_is_clear_of_the_k_point_error": true, "field_that_turns_it_out_of_the_plane_T": 2.6, "spin_magnetisation_T": 0.23, "orbital_moments_μB": {"spins along c": {"Mn": 0.028, "Pt2": 0.0, "Pt3": 0.006, "Pt5": 0.018}, "spins along [110]": {"Mn": 0.026, "Pt2": 0.005, "Pt3": 0.006, "Pt5": 0.015}}}, "ground_state": {"method": "r²SCAN", "program": "dft", "energy_above_hull_meV_per_atom": 0, "magnetic_order": "ferromagnetic", "kind_of_order_is_decided_in_this_method": false}, "notes_on_the_results": {"notes": ["Spin–orbit coupling is added to the collinear state by second variation. In r²SCAN the spin moments within atomic spheres are Mn 4.23, Pt2 0.17, Pt5 0.12 μB.", "The spins lie in the plane at right angles to c. Along c they cost 0.378 meV per magnetic atom more, so K = −0.239 MJ/m³, to within about 0.098 from the k-points and how they are summed.", "In meV per magnetic atom, the energy along [110] less that along c is made of −0.60 from spin–orbit coupling in second variation with smearing, +0.31 from removing the smearing and −0.09 from the dipolar fields between the atoms (without a sample's shape). Half the change in each element's spin–orbit energy is Hf −0.21, Mn +0.15, Pt −0.62. That splits what two elements cause together equally between them, and would add up to the first part if second order were exact. The shares leave out what removing the smearing adds, so they are at best a rough guide to which element causes the anisotropy.", "Orbital moments are means over a site's atoms, projected on orthogonalised (Löwdin) atomic orbitals, in second variation, and positive where parallel to the atom's spin.", "As a magnet it has no easy axis, and so no magnetic hardness.", "The dipolar part is summed over the spin density of the run without spin–orbit coupling. It leaves out each atom's field on itself, taking an atom to be all the points that lie nearest to it.", "In its projected form, r²SCAN sees the spin density only along the direction that is being tested, so a tilt of the spins away from that direction has no exchange field.", "The finest k-mesh has 5,400 points. The directions' energies are summed on it by tetrahedra, which have no smearing but converge more slowly with the k-mesh. The density, the spin and orbital moments and the elements' shares have a Gaussian smearing of 0.1 eV. The PAW data and the cutoff, of 627 eV, are the defaults of the DFT code.", "The remaining notes are on the crystal's structure and ground state.", "The magnetic order is undecided, since the lowest states are too close to rank with confidence."]}, "run_times": {"this_property": ["r²SCAN single point (16 atoms, 200 k-points, spin-polarised): 72 s on 8 vCPUs (Intel Xeon).", "NumPy and SciPy, dipolar sum over the spin density: 10 s on 8 vCPUs (Intel Xeon).", "r²SCAN single point with force-theorem magnetic anisotropy, continued from the converged state, 2 runs (16 atoms, 200 k-points, spin-polarised): 5.9 min (1,600-point k-mesh for the non-self-consistent bands) and 16 min (5,400-point k-mesh for the non-self-consistent bands) on 8 vCPUs (Intel Xeon).", "Together these used 3.1 vCPU-hours."]}}